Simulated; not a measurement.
{"step": "cyclo[CH(SiCl)CHCHCHCH]* → (Cp)* + SiCl*", "abbreviations": {"Cp": "cyclopentadienyl, C5H5"}, "face": "HfSi(210)", "about": "Part of a network of reactions for the thermal atomic layer deposition of HfSi on itself. The slab was cut from the crystal at rev-vdW-DF2's lattice (a = 6.878, b = 3.778, c = 5.234 Å), and is 6.0 Å thick, with its lowest 42% of atoms held and Si outermost. In rev-vdW-DF2 it had the lowest surface energy of 39 endings of 9 low-index faces that aren't polar, each in its smallest cell, at chemical potentials midway between those of the film's equilibria with its two neighbouring solids. In rev-vdW-DF2's tests of this slab with Cl, CO and an adatom, a finer k-mesh than the energies' moved an energy of adsorption by up to 0.004 eV (0.2%), a wider cell (where the site was the same) by 0.009 eV (0.5%), and more held layers by 0.07 eV (4.1%), where the percentages are of those energies' mean size.", "method": "Plane-wave PAW DFT in our DFT code. rev-vdW-DF2 made the structures and vibrations, from starts that learned potentials proposed, and r²SCAN+rVV10, optB88-vdW and RPBE are single points on those structures. optB88-vdW is close kin to rev-vdW-DF2, so their agreement shows little, and RPBE has no dispersion, so it binds large fragments too weakly. A star marks what is adsorbed. Each fragment is alone in its cell on a clean face, where a film that grows is crowded and rough. Energies are electronic, with no zero-point energy unless they say so. The slab is Hf24Si24, with its lowest 20 atoms held, in a cell of 1.07 nm² by 22.5 Å, with a dipole correction. Its k-mesh is 2×2 shifted for structures and 3×3 for energies, which are extrapolated from a Gaussian smearing of 0.2 eV. Each energy had a search for lower electronic states. rev-vdW-DF2's also tested for a magnet, and the other methods have spin only where it found one. Wavenumbers are with the slab held still, so by the reduced mass the stretch of a bond to one of its atoms is too low, by up to about half where that atom is much the lighter. Reactants and products are each at their lowest found, and apart, from runs that aren't among those timed here. Atoms count as bonded within 1.22 times the sum of their covalent radii plus 0.1 Å, and hollows of different stacking aren't told apart.", "search": "The learned potential PET-MAD began 18 scans and 40 guesses with the bonds half made, and refined the lowest, which it also tried at 24 other places. Another learned potential climbed from 32 copies of the lowest tops. DFT tried 4 of the lowest paths, and a lower one may exist. Moves between sites and conformers are taken to be faster than the step. One calculator jumped between all these structures, which is the likely cause of any warning on its trajectory's energy.", "known_errors": ["Against 15 barriers of small molecules on Ru, Rh, Ir and NiAl, derived from measurements (three are those of functionals that match molecular beams, one of them RPBE), the mean absolute error was 0.41 eV (46% of the mean size) in rev-vdW-DF2, 0.50 (55%) in r²SCAN+rVV10, 0.35 (39%) in optB88-vdW and 0.16 (18%) in RPBE. On average rev-vdW-DF2 put the 7 from the gas 0.56 eV (77%) too low, the 5 splittings on the surface 0.29 eV (31%) too low and the 3 recombinations 0.28 eV (22%) too high. In rev-vdW-DF2, 29 differences between them of over 0.2 eV (0.87 on average) were 58% off, and 86% had the right sign. So rev-vdW-DF2 missed our pass mark (0.2 eV and 25%, with differences under 50% off and 85% right in sign). RPBE met it. Trends between faces are barely tested. No measured case had a halogen, a precursor or a large ligand, or was on Mo or a silicide.", "A random 162 steps were searched again on PET-MAD alone, about three times as hard and from another seed. In rev-vdW-DF2 its top was over 0.1 eV lower (about 14% of a typical barrier) in 24, and that much higher in 11. Only 10 of the lower ones were converged saddles that lead to the products, and those were at most 0.5 eV lower.", "As a test of the program alone, VASP made r²SCAN+rVV10 single points on the same structures for 1099 steps of smaller fragments without spin. Its barriers differed from our DFT code's by a mean 0.004 eV (0.6% of their mean size), and by at most 0.03."], "outcome": "The top is a saddle that was converged on DFT's forces, with a negative curvature along its mode. DFT relaxations from its two sides gave the structures before and after it. Those could stop at 0.05 eV/Å, so either may be a shelf and no true minimum.", "top_above_the_reactants_eV": {"rev-vdW-DF2": 0.59, "r²SCAN+rVV10": 0.68, "optB88-vdW": 0.63, "RPBE": 0.71, "range": "0.12 eV, 18% of their mean size (0.09 eV without RPBE)"}, "reaction_energy_eV": {"rev-vdW-DF2": -0.3, "r²SCAN+rVV10": -0.17, "optB88-vdW": -0.31, "RPBE": -0.25, "range": "0.14 eV, 54% of their mean size (0.14 eV without RPBE)", "signs": "agree"}, "rates": {"about": "By transition-state theory, at kT/h over the highest in free energy of the top and the two sides, with no tunnelling, diffusion or count of equivalent paths. Where two fragments meet, a constant is per site, and is to be multiplied by both coverages. The adsorbate's atoms vibrate harmonically on a rigid slab, with imaginary modes and those under 50 cm⁻¹ raised to that, which understates the entropy of what is loosely bound.", "°C": [200, 300, 400], "forward": {"rev-vdW-DF2_zero_point_change_to_the_top_eV": -0.03, "rev-vdW-DF2_prefactor_over_the_top_at_300_°C_per_s": "1.5e+12", "log10_rate_constant_per_s": {"rev-vdW-DF2": [6.1, 7.2, 7.9], "r²SCAN+rVV10": [5.2, 6.4, 7.3], "optB88-vdW": [5.8, 6.9, 7.7], "RPBE": [4.8, 6.1, 7.0], "range": [1.3, 1.1, 0.9], "range_without_RPBE": [0.9, 0.8, 0.6]}}, "backward": {"rev-vdW-DF2_zero_point_change_to_the_top_eV": -0.06, "rev-vdW-DF2_prefactor_over_the_top_at_300_°C_per_s": "1.9e+12", "log10_rate_constant_per_s": {"rev-vdW-DF2": [3.3, 4.9, 6.0], "r²SCAN+rVV10": [3.9, 5.4, 6.4], "optB88-vdW": [2.9, 4.6, 5.8], "RPBE": [2.6, 4.3, 5.5], "range": [1.3, 1.1, 0.9], "range_without_RPBE": [1.0, 0.8, 0.6]}}}, "in_rev-vdW-DF2": {"apart": {"cyclo[CH(SiCl)CHCHCHCH]*": "Cl to 1 Hf; Si to 2 Hf and 1 Si; C to 1 Hf (×2)", "(Cp)*": "C to 1 Hf (×5)", "SiCl*": "Si to 2 Hf and 1 Si; Cl to 1 Hf"}, "along_the_path": {"before": {"eV_against_the_top_on_the_structures_mesh": -0.58, "parting_Si2–C3_Å": 1.97, "bonded": "Cl to 1 Hf; Si to 2 Hf and 1 Si; C to 1 Hf (×2)"}, "top": {"eV_against_the_top_on_the_structures_mesh": 0.0, "parting_Si2–C3_Å": 2.08, "bonded": "Cl to 1 Hf; Si to 3 Hf and 1 Si; C to 1 Hf (×5)"}, "after": {"eV_against_the_top_on_the_structures_mesh": -0.62, "parting_Si2–C3_Å": 3.25, "bonded": "Cl to 1 Hf; Si to 2 Hf and 1 Si; C to 1 Hf (×5)"}}, "at_the_top": {"bonds_to_the_slab_Å": {"Cl1–Hf(s)": [2.74], "Si2–Si(s)": [2.35], "Si2–Hf(s)": [2.56, 3.13, 3.21], "C3–Hf(s)": [2.71], "C5–Hf(s)": [2.57], "C7–Hf(s)": [2.56], "C9–Hf(s)": [2.56], "C11–Hf(s)": [2.61]}, "own_bonds_Å": {"Cl1–Si2": 2.3, "Si2–C3": 2.08, "C3–C5": 1.49, "C5–C7": 1.4, "C7–C9": 1.43, "C3–C11": 1.49, "C9–C11": 1.4}, "bader_charge_e": -0.81, "bader_charges_e": {"Cl1": -0.72, "Si2": 0.64, "C3": -0.5, "C5": -0.16, "C7": -0.12, "C9": -0.13, "C11": -0.15}, "work_function_eV": {"clean": 4.4, "with_it": 3.87}, "d_band_centre_of_the_bonded_atoms_when_clean_eV": 1.4, "largest_move_of_a_slab_atom_Å": 0.6, "wavenumbers_cm-1": "53 74 84 88 132 161 178 232 237 274 277 338 556 579 726 738 778 805 818 847 886 939 956 1046 1047 1073 1144 1254 1360 1375 1431 2884 3120 3131 3134 3152", "structure_Å": "Cl1 0.00 0.00 2.37; Si2 -1.69 -1.23 1.41; C3 -3.35 -0.79 2.59; H4 -2.75 -0.75 3.52; C5 -4.38 -1.86 2.54; H6 -4.17 -2.92 2.68; C7 -5.65 -1.28 2.44; H8 -6.60 -1.80 2.47; C9 -5.50 0.14 2.30; H10 -6.31 0.85 2.20; C11 -4.13 0.46 2.35; H12 -3.70 1.46 2.36; Hf(s) 0.60 0.23 -0.30; Hf(s) -1.50 -2.36 -0.87; Hf(s) -4.55 -0.90 0.16; Si(s) -2.19 0.32 -0.29"}}, "doubts": ["Some of these results are doubtful; see the notes after them."], "notes_on_the_results": {"doubts": ["On a rigid slab the saddle has no imaginary mode, so its lowest one is left out of the rates."]}, "run_times": ["a search for a fragment's poses with the learned potential PET-MAD (60 atoms): 399 s on 16 vCPUs (Intel Xeon).", "a search for a step's saddles with the learned potential PET-MAD (60 atoms): 700 s on 16 vCPUs (AMD EPYC).", "rev-vdW-DF2 search for a saddle and its ends in our DFT code, with the learned potential PET-MAD choosing the steps, 2 runs (60 atoms): 732 to 1,223 s each on 16 vCPUs (Intel Xeon).", "rev-vdW-DF2 relaxation of a slab in our DFT code (48 atoms): 69 s on 16 vCPUs (Intel Xeon).", "rev-vdW-DF2 single point on a slab in our DFT code, with a search for lower electronic states, 3 runs (48 to 60 atoms): 25 to 248 s each on 16 vCPUs (AMD EPYC, Intel Xeon).", "r²SCAN+rVV10 single point on a slab in our DFT code, with a search for lower electronic states, 2 runs (48 to 60 atoms): 90 to 101 s each on 16 vCPUs (AMD EPYC).", "optB88-vdW single point on a slab in our DFT code, with a search for lower electronic states, 2 runs (48 to 60 atoms): 37 to 50 s each on 16 vCPUs (AMD EPYC).", "RPBE single point on a slab in our DFT code, with a search for lower electronic states, 2 runs (48 to 60 atoms): 24 to 29 s each on 16 vCPUs (AMD EPYC, Intel Xeon).", "searches for saddles and their ends with a learned potential, and not DFT (60 atoms): 22 s on one shared H100.", "rev-vdW-DF2 force constants of an adsorbate by finite differences in our DFT code, 2 runs (60 atoms): 503 to 798 s each on 16 vCPUs (AMD EPYC, Intel Xeon)."]}